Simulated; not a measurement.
{"formula": "NbCu3", "space_group": "Pmmn", "property": "optical response and colour of a metal", "method": {"name": "r²SCAN", "program": "dft", "known_error": "In our tests on 21 metals, its reflectance near 633 nm missed the measured one by 4 percentage points in the median, but by 19 to 28 in copper, TiN and AuAl₂, and in an earlier test by 38 in VN."}, "notes": ["The spectrum is that of independent particles, without local fields or spin–orbit coupling. The free electrons' damping isn't calculated, but taken as 0.1 eV. The transitions between bands are smeared by 0.1 eV, and their lifetimes, which would smooth peaks and dips, are left out.", "A reflectance is a flat surface's at normal incidence, and the colour is that of its mirror reflection in daylight. They and ε are means over polarisations. The film is free-standing and has that mean ε, and the sunlight is AM1.5G. The sphere is far smaller than the wavelength, and a value for a range is a mean over photon energy.", "r²SCAN puts the filled d bands of Cu too high, so any transitions from them begin too low, in a true metal by some tenths of an eV.", "The lowest plasmon is taken as the first energy at which ε₁ rises through zero with an ε₂ under 2, or under 5 if that zero is sharp. The strongest peak of energy loss can lie far higher. Over 8 eV ε₁ often grazes zero, so the plasmon can be many eV wide, and another zero could have counted. Its energy hasn't been tested against measurement."], "values": {"unscreened_plasma_energy_of_free_electrons_eV": 3.3, "least_unscreened_plasma_energy_over_polarisations_eV": 2.55, "polarisation_of_plasmon_and_onset": "along b", "lowest_plasmon_eV": 14.72, "interband_onset_eV": null, "reflectance_percent": {"450 nm": 47, "550 nm": 55, "633 nm": 55, "650 nm": 55}, "permittivity_at_633_nm": {"ε1": 2.8, "ε2": 26}, "interband_ε2": {"0.5 eV": 39, "0.75 eV": 40, "1 eV": 34, "1.25 eV": 31, "1.5 eV": 26, "2 eV": 26, "3 eV": 14, "5 eV": 11}, "colour_CIELAB": {"L*": 79, "a*": -1, "b*": 7, "C*": 7}, "sunlight_absorbed_by_an_opaque_piece_percent": 44, "daylight_through_a_10_nm_film_percent": 21, "width_of_hyperbolic_range_eV": 0.0, "absorption_of_a_small_sphere_in_water_um2_per_um3": {"400 to 700 nm": 14, "700 to 1350 nm": 4.4}, "mean_interband_ε2_from_800_to_2500_nm": 34}, "structure": {"origin_choice": 2, "cell": {"a": 4.272, "b": 5.684, "c": 4.321}, "sites": [["Nb", "2a", 0.25, 0.25, 0.1852], ["Cu", "2b", 0.25, 0.75, 0.1991], ["Cu", "4e", 0.25, 0.5026, 0.6828]], "relaxed_in": "r²SCAN", "starting_structure": "a calculated one from the Alexandria database"}, "ground_state": {"method": "r²SCAN", "program": "dft", "energy_above_hull_meV_per_atom": 94, "magnetic_order": "none"}, "notes_on_the_results": {"notes": ["The free electrons' plasma energy is 3.30 eV (3.3 along a, 3.9 along b and 2.5 along c). The plasmon is given for light polarised along b, where the crystal conducts best. That polarisation's ε₁ first rises through zero at 1.52 eV, but with an ε₂ of 20 that is too damped to count as a plasmon. The lowest zero that is sharp, or has little loss, is the plasmon at 14.72 eV.", "Up to 8 eV, the mean ε₂ of the transitions between bands has local peaks of 41 at 0.6 eV and 6.4 at 7.2 eV. For light polarised along b, the ε₂ of the transitions between bands is already over 1 at 0.3 eV, the lowest energy that is looked at, so no onset is given. A clear window, in which it stays under 1 just above the plasmon, is looked for only where the plasmon lies under 5 eV.", "At 633 nm, by axis, ε is 1.9 + 27i along a, 3.9 + 17i along b and 2.5 + 34i along c. Depending on the polarisation, it reflects 57% along a, 48% along b and 61% along c, a contrast of 13 points.", "The absorption of a small sphere of it in water has no strong, clear peak between 0.5 and 5 eV, but rises to 49 μm² per μm³ by 5 eV. The sphere's plasmon needs ε₁ near −3.5 and a small ε₂.", "From 0.32 eV to 1.52 eV, ε₁ is negative for one polarisation and positive for another, and that is the widest of several such stretches. But to count as hyperbolic it has to be larger in size than ε₂ in both, and no such range is 0.05 eV wide. Within that stretch it comes nearest at 0.42 eV, where ε is −15 + 48i along a, −33 + 65i along b and 20 + 41i along c."]}, "run_times": {"this_property": ["r²SCAN single point with independent-particle optics (8 atoms, 588 k-points, 294-point k-mesh for the optics, 116 bands, k·p interpolation between the k-points): 67 s on 4 vCPUs (Intel Xeon)."]}}